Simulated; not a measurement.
{"formula": "Sc2MnRu5B2", "space_group": "P4/mbm", "property": "relaxed structure and formation energy", "method": {"name": "r²SCAN", "program": "dft", "known_error": "On magnetic metals in our tests, it missed measured formation enthalpies by 0.08 eV per atom and volumes by 2% on average. Its competing phases and elements may have used any of our builds. Put on one zero, their energies agreed within 0.13 meV per atom in nine of ten, but about one magnetic run in fifty ended in another state."}, "notes": ["A learned potential took the relaxation's first steps, and DFT finished it. No distortion of lower symmetry was looked for, except any that an order of spins or orbitals brings, so the crystal may be unstable against one.", "The hull is built from a list of measured and predicted phases of these elements, in the same method. Most of those were relaxed by a learned potential and then loosely by DFT, which in a few left the potential's cell as it was.", "In our tests the cohesive energies of 22 transition metals missed by 0.4 eV per atom on average, and a compound carries its elements' errors in proportion.", "The states at the Fermi level are averaged over about 0.1 eV.", "A label such as Ru1 counts that element's sites, in the structure's order.", "Our list of phases has no other structure of this formula, so none was compared.", "r²SCAN can give a metal moments that are too large, or that the real one lacks, and can choose the wrong order."], "structure": {"cell": {"a": 9.279, "c": 3.021}, "sites": [["Sc", "4g", 0.1744, 0.6744, 0], ["Mn", "2a", 0, 0, 0], ["Ru", "2c", 0, 0.5, 0.5], ["Ru", "8j", 0.0717, 0.2137, 0.5], ["B", "4g", 0.3753, 0.8753, 0]], "relaxed_in": "r²SCAN", "before_relaxation": {"source": "a calculated one from the Alexandria database", "space_group": "P4/mbm", "cell": {"a": 9.337, "c": 3.024}, "sites": [["Sc", "4g", 0.1749, 0.6749, 0], ["Mn", "2a", 0, 0, 0], ["Ru", "2c", 0, 0.5, 0.5], ["Ru", "8j", 0.0709, 0.2127, 0.5], ["B", "4g", 0.3755, 0.8755, 0]]}}, "values": {"formation_energy_eV_per_atom": -0.524, "energy_above_hull_meV_per_atom": 0, "cohesive_energy_eV_per_atom": 6.04, "band_gap_eV": 0.0, "states_at_fermi_level_per_eV_per_atom": 0.64, "unenhanced_sommerfeld_coefficient_mJ_per_K2_per_mol_of_atoms": 1.51, "density_g_per_cm3": 8.58, "volume_Å3_per_atom": 13.01, "magnetic_order": "ferromagnetic", "kind_of_order_is_decided_in_this_method": true, "net_moment_μB_per_formula_unit": 2.09, "dimensions_of_bonding": 3, "is_polar": false, "nearest_neighbours_Å": {"Ru–B": 2.18, "Mn–Ru": 2.58, "Sc–B": 2.64}, "neighbours": {"Sc": "3 B (1 at 2.64 and 2 at 2.81 Å), 10 Ru (2 at 2.74, 4 at 2.82 and 4 at 2.93 Å) and 2 Sc at 3.02 Å", "Mn": "8 Ru at 2.58 Å and 2 Mn at 3.02 Å", "Ru1": "4 B at 2.23 Å, 6 Ru (4 at 2.74 and 2 at 3.02 Å) and 4 Sc at 2.74 Å", "Ru2": "2 B at 2.18 Å (88° apart), 2 Mn at 2.58 Å, 6 Ru at 2.74 to 3.02 Å and 4 Sc (2 at 2.82 and 2 at 2.93 Å)", "B": "6 Ru (4 at 2.18 and 2 at 2.23 Å) and 3 Sc (1 at 2.64 and 2 at 2.81 Å)"}, "shortest_distances_of_other_pairs_Å": {"Sc–Mn": 3.43}, "lowest_mixture_of_other_formulas": [{"formula": "Sc2Ru5B4", "space_group": "Pbam", "share_of_atoms": 0.55, "formation_energy_eV_per_atom": -0.683, "structure_is_from": "the Materials Project"}, {"formula": "ScRu2", "space_group": "P6_3/mmc", "share_of_atoms": 0.3, "formation_energy_eV_per_atom": -0.404, "structure_is_from": "the Materials Project"}, {"formula": "Mn3Ru", "space_group": "P4/mmm", "share_of_atoms": 0.1, "formation_energy_eV_per_atom": -0.151, "structure_is_from": "our own calculations"}, {"formula": "MnRu", "space_group": "Pm-3m", "share_of_atoms": 0.05, "formation_energy_eV_per_atom": -0.122, "structure_is_by_analogy": true}], "energy_above_that_mixture_meV_per_atom": -6}, "notes_on_the_results": {"notes": ["The formation energy is relative to hcp Sc (ferromagnetic in r²SCAN, unlike the real metal; the moments lower that metal by about 40 meV per Sc atom), antiferromagnetic δ-Mn (lower in r²SCAN than its usual form), hcp Ru and α-rhombohedral B.", "The relaxed crystal is itself among the listed phases, one from Alexandria."]}, "run_times": {"relaxation_and_ground_state": ["The learned potential PET-OMat, first guess at the structure, which DFT may not use (20 atoms): 11 s on 4 vCPUs (AMD EPYC).", "r²SCAN single point, 3 runs (20 atoms, spin-polarised): from 25 s (32 k-points) to 37 s (128 k-points, light settings) on 4 vCPUs (AMD EPYC), summing to 96 s.", "r²SCAN single point, 12 runs (spin-polarised): from 10 s (20 atoms, 126 k-points, light settings) to 3.1 min (80 atoms, 100 k-points) on 16 vCPUs (AMD EPYC), summing to 7.7 min.", "r²SCAN relaxation, 3 runs (spin-polarised): from 19 s (20 atoms, 144 k-points, 5 steps) to 1.9 min (80 atoms, 36 k-points, 4 steps) on 16 vCPUs (AMD EPYC), summing to 2.6 min.", "r²SCAN single point with band energies (20 atoms, 400 k-points, bands at 114 k-points, spin-polarised): 53 s on 16 vCPUs (AMD EPYC).", "Together these used 3.1 vCPU-hours."]}}